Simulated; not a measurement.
{"formula": "MnScF7", "space_group": "P2_1", "property": "refractive index and optical absorption", "method": {"name": "r²SCAN+U by independent particles, moved to HSE06's gap, without excitons, local fields, phonons or spin–orbit coupling", "program": "dft", "known_error": "We have no test on magnets, and in our tests on 54 other crystals with direct gaps over 1.2 eV, it missed the refractive index measured below the gap by 3% on average."}, "notes": ["In a magnet one shift for all transitions is crude, and those within an ion's own shell, which colour many such crystals, are missing.", "The onsets share the error of HSE06's gap. In our tests on 44 magnetic insulators of 3d metals, HSE06 missed the measured gap, mostly an edge of absorption, by 0.7 eV on average, and was usually too wide.", "The remaining notes are on the crystal's structure and ground state.", "In our tests on five chlorides and bromides, the gap in r²SCAN with a U was up to 1.5 eV too narrow. We have tested no fluoride, whose gap may be several eV too narrow.", "r²SCAN+U can choose the wrong magnetic order, or give one to a crystal that really has none."], "structure": {"cell": {"a": 5.523, "b": 5.192, "c": 7.9, "beta": 107.87}, "sites": [["Mn", "2a", 0.1562, 0, 0.2721], ["Sc", "2a", 0.3765, 0.0069, 0.7981], ["F", "2a", 0.0812, 0.9878, 0.0411], ["F", "2a", 0.036, 0.214, 0.731], ["F", "2a", 0.1217, 0.6986, 0.7435], ["F", "2a", 0.2297, 0.001, 0.5146], ["F", "2a", 0.3514, 0.2863, 0.2848], ["F", "2a", 0.432, 0.7968, 0.2992], ["F", "2a", 0.4687, 0.2759, 0.9921]], "relaxed_in": "r²SCAN+U (U = 1.7 eV on Mn)", "starting_structure": "a guess, made by putting other elements into another crystal's structure, and relaxing or resizing it with learned potentials"}, "values": {"refractive_index_at_long_wavelengths": 1.65, "electronic_permittivity": 2.72, "refractive_index_at_589_nm": 1.68, "refractive_index_at_589_nm_by_polarisation": {"along a": 1.64, "along b": 1.67, "perpendicular to the ab plane": 1.72}, "birefringence_at_long_wavelengths": 0.066, "birefringence_at_589_nm": 0.072, "abbe_number": 36, "onset_of_direct_absorption_at_1_per_μm_eV": 5.0, "onset_above_band_gap_eV": 0.28, "onset_of_direct_absorption_at_10_per_μm_eV": 5.69, "direct_absorption_at_589_nm_per_μm": 0, "efficiency_of_an_ideal_solar_cell_0.5_μm_thick_by_direct_absorption_percent": 0.0}, "ground_state": {"method": "r²SCAN+U", "program": "dft", "energy_above_hull_meV_per_atom": 0, "magnetic_order": "antiferromagnetic"}, "notes_on_the_results": {"notes": ["Every transition is moved up by 1.65 eV, which makes the least direct gap 4.74 eV, as in HSE06. The band gap in HSE06 is 4.72 eV, and without phonons nothing is absorbed between the two.", "The transition across r²SCAN+U's least direct gap is forbidden or nearly so: its Kane energy 2|p|²/m is under 0.01 eV. The first transition at that point whose mean Kane energy is 1 eV or more lies 2.19 eV higher.", "Some polarisation reaches 1 per μm at 4.75 eV, and at 5.29 eV all of them do, a spread of 0.54 eV. The first polarisation lies nearly perpendicular to the bc plane and the last at 3° from c, 89° apart. In between, the strongest absorption falls back to 0.48 per μm, at 4.86 eV.", "Up to 12 eV, the mean ε₂, smoothed, has peaks of 2.8 at 6.6 eV, 3.8 at 8.5 eV and 3.1 at 10.1 eV."]}, "run_times": {"this_property": ["HSE06 single point with band energies (36 atoms, 12 k-points, bands at 7 k-points, spin-polarised): 3.3 min on 16 vCPUs (AMD EPYC).", "r²SCAN+U single point with independent-particle optics, 2 runs (36 atoms, 100 k-points, spin-polarised): 94 s (1 k-point for the optics, 94 empty bands) and 64 min (138 empty bands) on 16 vCPUs (AMD EPYC).", "Together these used 18 vCPU-hours."]}}